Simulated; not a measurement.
{"formula": "Ca6Sb3As", "space_group": "P2_1/c", "property": "electric field gradients and quadrupole couplings", "method": {"name": "r²SCAN+rVV10", "program": "dft", "known_error": "In our tests on 74 crystals, 83 quadrupole couplings of various elements lay typically 10% from the measured ones, and within 25% four times in five, though small ones can be far off."}, "notes": ["The gradients are for atoms at rest. Vzz is the tensor's principal value of largest size. A coupling is the size of eQVzz/h, for the isotope's tabulated quadrupole moment Q (Stone, IAEA, INDC(NDS)-0833, 2021). A site's number counts its element's sites in the structure's order.", "Spin–orbit coupling is left out, which can move the gradients at and beside Sb. In our tests it moved some heavy elements' by next to nothing, and Bi's in Bi₂Se₃ by over half.", "The remaining notes are on the crystal's structure and ground state.", "The gap in r²SCAN+rVV10 is typically 20 to 30% too narrow, by our tests."], "caution": "Some of these results are doubtful; see the notes after them.", "values": {"sites": {"Ca1": {"Vzz_1e21_V_per_m2": -3.77, "asymmetry": 0.62, "isotope": "43Ca", "quadrupole_coupling_size_MHz": 3.72, "highest_NQR_line_MHz": 0.766}, "Ca2": {"Vzz_1e21_V_per_m2": -3.6, "asymmetry": 0.67, "isotope": "43Ca", "quadrupole_coupling_size_MHz": 3.55, "highest_NQR_line_MHz": 0.725}, "Ca3": {"Vzz_1e21_V_per_m2": 3.58, "asymmetry": 0.29, "isotope": "43Ca", "quadrupole_coupling_size_MHz": 3.54, "highest_NQR_line_MHz": 0.751}, "Sb1": {"Vzz_1e21_V_per_m2": 8.31, "asymmetry": 0.75, "isotope": "121Sb", "quadrupole_coupling_size_MHz": 109, "highest_NQR_line_MHz": 30.1}, "Sb2": {"Vzz_1e21_V_per_m2": -5.54, "asymmetry": 0.57, "isotope": "121Sb", "quadrupole_coupling_size_MHz": 72.7, "highest_NQR_line_MHz": 20.6}, "As": {"Vzz_1e21_V_per_m2": 4.39, "asymmetry": 0.97, "isotope": "75As", "quadrupole_coupling_size_MHz": 33.0, "highest_NQR_line_MHz": 18.9}}}, "structure": {"cell": {"a": 7.615, "b": 8.109, "c": 13.138, "beta": 124.8}, "sites": [["Ca", "4e", 0.1299, 0.1819, 0.4367], ["Ca", "4e", 0.2421, 0.701, 0.4237], ["Ca", "4e", 0.4003, 0.073, 0.2574], ["Sb", "2a", 0, 0, 0], ["Sb", "4e", 0.2222, 0.0742, 0.7461], ["As", "2d", 0.5, 0, 0.5]], "relaxed_in": "r²SCAN+rVV10", "starting_structure": "a calculated one from the Alexandria database"}, "ground_state": {"method": "r²SCAN+rVV10", "program": "dft", "energy_above_hull_meV_per_atom": 73, "magnetic_order": "none"}, "notes_on_the_results": {"notes": ["By Löwdin's projections, As's p orbital along the axis of Vzz holds 1.45 electrons, and the two across it 1.47 each on average. These counts move charge from anions to cations, so they compare only between sites with like neighbours, and to about 0.03 electron. In our tests an imbalance of under 0.2 electron followed the gradient poorly.", "Where the asymmetry is near 1, Vzz's sign and axis say little."]}, "run_times": {"this_property": ["r²SCAN+rVV10 single point with electric field gradients (20 atoms, 60 k-points): 20 s on 16 vCPUs (AMD EPYC).", "r²SCAN+rVV10 single point (20 atoms, 60 k-points): 24 s on 16 vCPUs (AMD EPYC).", "Together these used 12 vCPU-minutes."]}}